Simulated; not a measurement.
{"property": "migration barrier, by several methods", "host": "Si2N2O", "host_structure": "orthorhombic", "defect": "interstitial C", "charge": -2, "unpaired_electrons": 0, "definition": "The highest point of the lowest path that was found on which the guest can travel without end in at least one direction, counted from the defect's lowest form (a form is a relaxed local minimum), at a fixed charge and spin. As for diffusion in equilibrium, the path needn't pass through that form, though a guest that starts there has to get out of it first. The guest may take a host atom's site while that atom stays beside it (within 3.3 Å for the lowest form, unless the path has a lower one, and about 4.7 Å on the way, or 0.3 Å more in the larger cell). It leaves out the energy to form the defect, and any trapping at others. That path is r²SCAN's, for travel along [0 0 1]. A rough first look in r²SCAN tried the charges +4, +2, 0 and −2, and set aside +4, for which it had no lowest form that held its carriers. This one was taken as the lowest of the rest over part of the gap. It needn't be the stable one at a given Fermi level.", "in_every_method": "The structures are r²SCAN's, in fixed supercells on the host's r²SCAN lattice, and the other methods' values are at those. A method shares the doubts of those that it builds on. There is no zero-point, thermal or spin–orbit term, and the two functionals have no added dispersion term. The values are for supercells with no spin polarisation, and a state with opposite moments on two parts of the defect can be lower. A charged cell has a uniform background, and no correction, which would nearly cancel in a barrier.", "check_against_measurements": "The only measured barriers of interstitials in oxides were of H, Li and He in TiO₂, SnO₂ and In₂O₃. The methods agreed far better with each other than with those. The search can miss a lower form or path, which no later method would mend, and a measured barrier can include trapping or be along a harder direction.", "methods": [{"method": "r²SCAN", "program": "dft", "how": "Plane-wave PAW DFT, on the host's r²SCAN lattice, with the supercell fixed and all atoms free. Forms were relaxed from many starts and joined by climbing-image elastic bands, in r²SCAN at 420 eV, in 80 sites with one mean-value k-point. The search then went on from its low forms and hops in 240 sites with the Γ point. In all it took 245 relaxations and 203 bands in r²SCAN. r²SCAN's barrier is from single points on the deciding structures, at 520 eV with one mean-value k-point. Those runs were made earlier, and aren't among the times below.", "known_error": "It missed 5 measured barriers in oxides by 0.42 eV on average (at worst 1.16 too low).", "barrier_eV": 2.24}, {"method": "HSE06", "program": "dft", "how": "r²SCAN's value, plus the change from r²SCAN to HSE06 in self-consistent single points, in 80 sites at 520 eV with one mean-value k-point.", "known_error": "It missed 5 measured barriers in oxides by 0.44 eV on average (at worst 1.17 too low).", "barrier_eV": 2.35}, {"method": "RPA+ on r²SCAN's orbitals", "program": "dft", "how": "r²SCAN's value, plus the change from r²SCAN to exact exchange with random-phase correlation and a local short-range correction, evaluated once on r²SCAN's orbitals. That is for the whole cell of 80 sites at 500 eV, without the cores' correlation, at the one k-point (½, ½, 0).", "known_error": "It missed 5 measured barriers in oxides by 0.47 eV on average (at worst 1.16 too low). Another k-point moved its change by up to 0.24 eV in a test with a small gap, and by 0.03 or less in four others.", "barrier_eV": 2.07, "each_run_with_its_scf": ["7.1 minutes on 32 vCPUs, with 16 GiB", "8.0 minutes on 32 vCPUs, with 16 GiB"]}, {"method": "RPA+ on HSE06's orbitals", "program": "dft", "how": "HSE06's value, plus the change from HSE06 to exact exchange with random-phase correlation and a local short-range correction, evaluated once on HSE06's orbitals. That is for the whole cell of 80 sites at 500 eV, without the cores' correlation, at the one k-point (½, ½, 0).", "known_error": "It missed 5 measured barriers in oxides by 0.47 eV on average (at worst 1.16 too low). Other k-points moved its change by up to 0.05 eV in five hops in Si and Ge.", "barrier_eV": 2.11, "each_run_with_its_scf": ["9.9 minutes on 32 vCPUs, with 24 GiB", "10.6 minutes on 32 vCPUs, with 24 GiB"]}, {"method": "CCSD(T) embedded in RPA+", "program": "dft", "how": "The value in RPA+ on HSE06's orbitals, plus the change when coupled cluster with singles, doubles and perturbative triples replaces it for 54 electrons on and around 1 C, 4 N, 6 Si and 2 O, in the same cell and at the same k-point. It keeps about 8 to 11 virtual natural orbitals for each occupied one, with an MP2 correction for more. The rest of the crystal stays in RPA+.", "known_error": "It missed 5 measured barriers in oxides by 0.46 eV on average (at worst 1.13 too low). A larger region or more virtual orbitals moved it by up to 0.03 eV in five simple closed-shell hops.", "barrier_eV": 2.22, "each_run_with_its_scf_and_rpa": ["29.0 minutes on 32 vCPUs, with 29 GiB", "28.2 minutes on 32 vCPUs, with 29 GiB"]}], "warnings_in_those_runs": {"correlation_precision": "With these settings, the correlated method runs partly below double precision."}, "structures": {"about": "r²SCAN's places in the smaller cell, in Å, of the atoms near the change, at the minimum and then at the saddle, where like atoms are paired by nearness. The saddle needn't lie beside the minimum, so the arrows needn't show a single hop, and an atom's periodic image may be nearer to the guest than the place that is shown. A star marks CCSD(T)'s region.", "unit_cell_ang": [[8.884, 0.0, 0.0], [0.0, 5.501, 0.0], [0.0, 0.0, 4.856]], "supercell_ang": [[8.884, -5.501, 0.0], [8.884, 5.501, 0.0], [0.0, -5.501, 9.712]], "atoms": ["C* 0.00 0.00 0.00 → -1.61 0.23 1.39", "N* -1.13 -0.09 1.09 → 0.10 0.09 -0.10", "Si* -0.30 -0.07 -1.76 → -0.25 -0.03 -1.77", "Si* 1.15 -1.19 0.67 → 1.06 -1.14 0.66", "Si* -0.38 1.59 0.75 → -0.43 1.61 0.77", "Si* -0.37 -0.09 2.77 → -0.39 -0.04 2.95", "Si* -3.27 1.63 0.64 → -3.08 1.49 0.68", "Si* -3.35 -0.06 3.14 → -3.26 -0.09 3.10", "O* -1.85 -0.54 3.38 → -1.81 -0.59 3.66", "N* 0.11 1.57 2.41 → 0.18 1.56 2.41", "O* -1.83 2.29 0.28 → -1.78 2.41 0.13", "N* -3.62 1.47 2.33 → -3.60 1.47 2.37", "N* 0.86 -1.32 2.35 → 0.71 -1.29 2.32", "N -3.79 0.16 -0.15 → -3.84 0.14 -0.19", "O 2.71 -0.80 0.35 → 2.64 -0.82 0.40", "O -1.86 -0.36 -2.13 → -1.82 -0.33 -2.04", "N 0.69 2.84 -0.07 → 0.73 2.80 -0.05", "N 0.16 1.44 -2.52 → 0.17 1.47 -2.52", "N 0.80 -2.73 -0.10 → 0.70 -2.66 -0.10", "N 0.65 -1.31 -2.52 → 0.66 -1.28 -2.50", "N -4.28 -1.25 2.32 → -4.24 -1.28 2.30", "Si 1.05 2.69 -1.73 → 1.07 2.71 -1.72"]}, "run_times": ["r²SCAN single point, in the DFT code, 2 runs (81 atoms): 7 to 8 s each on 16 vCPUs (AMD EPYC).", "HSE06 single point, in the DFT code, 2 runs (81 atoms): 20 to 30 s each on 16 vCPUs (AMD EPYC).", "RPA+ single point on r²SCAN's orbitals, in the DFT code, 2 runs (81 atoms): 425 to 483 s each on 32 vCPUs (AMD EPYC).", "RPA+ single point on HSE06's orbitals, in the DFT code, 2 runs (81 atoms): 594 to 636 s each on 32 vCPUs (AMD EPYC).", "CCSD(T) within RPA+ single point on HSE06's orbitals, in the DFT code, 2 runs (81 atoms): 1,694 to 1,740 s each on 32 vCPUs (AMD EPYC)."]}